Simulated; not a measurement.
{"formula": "Sr3SbCl3", "space_group": "Pm-3m", "property": "refractive index and optical absorption", "method": {"name": "r²SCAN+rVV10 by independent particles, moved to HSE06's gap, without excitons, local fields, phonons or spin–orbit coupling", "program": "dft", "known_error": "In our tests on 54 crystals with direct gaps over 1.2 eV, it missed the refractive index measured below the gap by 3% on average, while Abbe numbers were about a quarter too high, and absorption near the edge was often only half the measured."}, "notes": ["The onsets share the error of HSE06's gap. In our tests on 150 semiconductors to which it gave 1 to 4 eV, HSE06 missed the measured gap by 0.3 eV on average, and was up to about 1 eV too narrow in ionic ones.", "The remaining notes are on the crystal's structure and ground state.", "The gap in r²SCAN+rVV10 is typically 20 to 30% too narrow, by our tests.", "With spin–orbit coupling a gap in r²SCAN+rVV10 is usually too narrow, so it needn't be nearer the real one than the gap without."], "caution": "Some of these results are doubtful; see the notes after them.", "structure": {"cell": {"a": 6.249}, "sites": [["Sr", "3c", 0, 0.5, 0.5], ["Sb", "1b", 0.5, 0.5, 0.5], ["Cl", "3d", 0.5, 0, 0]], "relaxed_in": "r²SCAN+rVV10", "starting_structure": "a calculated one from the Alexandria database"}, "values": {"refractive_index_at_long_wavelengths": 2.01, "electronic_permittivity": 4.06, "refractive_index_at_589_nm": 2.22, "abbe_number": null, "onset_of_direct_absorption_at_1_per_μm_eV": 2.41, "onset_above_band_gap_eV": 0.0, "onset_of_direct_absorption_at_10_per_μm_eV": 2.79, "direct_absorption_at_589_nm_per_μm": 0, "efficiency_of_an_ideal_solar_cell_0.5_μm_thick_by_direct_absorption_percent": 14.2}, "ground_state": {"method": "r²SCAN+rVV10", "program": "dft", "energy_above_hull_meV_per_atom": 107, "magnetic_order": "none"}, "notes_on_the_results": {"notes": ["Every transition is moved up by 0.45 eV, which makes the least direct gap 2.40 eV, as in HSE06. That is also its band gap.", "The transition across r²SCAN+rVV10's least direct gap, at Γ, is allowed: its Kane energy 2|p|²/m is 2.10 eV, as a mean over polarisations. Several states lie at each end, and the Kane energy is summed over those at one end.", "Up to 9 eV, the mean ε₂, smoothed by 0.1 eV, has peaks of 2.7 at 3.1 eV, 3.9 at 5.5 eV, 3.7 at 6.7 eV and 3.6 at 7.8 eV.", "The index rises by 0.2908 from 656 to 486 nm, for an Abbe number of 4.2, which doesn't count, since the crystal absorbs at or near those wavelengths.", "Sunlight (AM1.5G) offers 7.5 mA/cm² above the band gap of 2.40 eV, of which a film 500 nm thick on a mirror, with no reflection at its front, absorbs 7.3. With only the radiative loss of a perfect absorber with that gap, a film's efficiency would be 14.2%.", "Spin–orbit coupling, which is left out, narrows the least direct gap by 0.16 eV, and may move the onsets by as much."]}, "run_times": {"this_property": ["HSE06 single point with band energies (7 atoms, 54 k-points, bands at 1 k-point): 10 s on 16 vCPUs (Intel Xeon).", "r²SCAN+rVV10 single point with independent-particle optics (7 atoms, 5×5×5 k-mesh, 91 bands, k·p interpolation between the k-points): 31 s on 4 vCPUs (Intel Xeon).", "r²SCAN+rVV10 single point with independent-particle optics (7 atoms, 5×5×5 k-mesh, 1 k-point for the optics, 30 empty bands): 19 s on 4 vCPUs (Intel Xeon).", "Together these used 6.0 vCPU-minutes."]}}